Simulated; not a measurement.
{"formula": "K3Pr2DyS6", "space_group": "C2/m", "property": "electric field gradients and quadrupole couplings", "method": {"name": "r²SCAN+rVV10", "program": "our DFT code", "known_error": "In our tests on 74 crystals, 83 quadrupole couplings of various elements lay typically 10% from the measured ones, and within 25% four times in five, though small ones can be far off."}, "notes": ["The gradients are for atoms at rest. Vzz is the tensor's principal value of largest size. A coupling is the size of eQVzz/h, for the isotope's tabulated quadrupole moment Q (Stone, IAEA, INDC(NDS)-0833, 2021). A site's number counts its element's sites in the structure's order.", "Any hyperfine field from the 4f moments of Pr and Dy is left out.", "The remaining notes are on the crystal's structure and ground state.", "Pr and Dy are calculated as trivalent, with their 4f electrons held in the core, so those moments and levels are left out. Their PAW files are pslibrary's, regenerated with an added f projector that was set by agreement with VASP.", "The gap in r²SCAN+rVV10 is usually too narrow, but the 4f levels that are left out, above all Pr's and Tb's, can really lie inside a wide gap, and make the real one narrower still."], "structure": {"cell": {"a": 7.178, "b": 12.432, "c": 7.668, "beta": 108.2}, "sites": [["K", "2a", 0, 0, 0], ["K", "4g", 0, 0.3321, 0], ["Pr", "4h", 0, 0.1665, 0.5], ["Dy", "2d", 0, 0.5, 0.5], ["S", "4i", 0.2475, 0, 0.7096], ["S", "8j", 0.2311, 0.3387, 0.7095]], "relaxed_in": "r²SCAN+rVV10", "starting_structure": "a calculated one from the Alexandria database"}, "values": {"sites": {"K1": {"Vzz_1e21_V_per_m2": -1.57, "asymmetry": 0.19, "Vzz_axis": "at 42° to its shortest bond (to S)", "isotope": "39K", "quadrupole_coupling_size_MHz": 2.29, "highest_NQR_line_MHz": 1.15}, "K2": {"Vzz_1e21_V_per_m2": -1.46, "asymmetry": 0.02, "Vzz_axis": "at 40° to its shortest bond (to S)", "isotope": "39K", "quadrupole_coupling_size_MHz": 2.13, "highest_NQR_line_MHz": 1.07}, "Pr": {"Vzz_1e21_V_per_m2": null}, "Dy": {"Vzz_1e21_V_per_m2": null}, "S1": {"Vzz_1e21_V_per_m2": 0.54, "asymmetry": 0.02, "isotope": "33S", "quadrupole_coupling_size_MHz": 0.901, "highest_NQR_line_MHz": 0.451}, "S2": {"Vzz_1e21_V_per_m2": 0.53, "asymmetry": 0.09, "isotope": "33S", "quadrupole_coupling_size_MHz": 0.888, "highest_NQR_line_MHz": 0.445}}}, "ground_state": {"method": "r²SCAN+rVV10", "program": "our DFT code", "energy_above_hull_meV_per_atom": 5, "magnetic_order_without_4f_moments": "none"}, "notes_on_the_results": {"notes": ["In 10²¹ V/m², Vzz comes out as +4.82 (asymmetry 0.01) at Pr and +2.45 (asymmetry 0.03) at Dy. That isn't given as a value, since the 4f electrons are frozen as a round shell, which leaves out their own gradient."]}, "run_times": {"this_property": ["Our DFT code, r²SCAN+rVV10 single point with electric field gradients (12 atoms, 120 k-points): 10 s on 16 vCPUs (Intel Xeon)."]}}